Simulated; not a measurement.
{"formula": "Fe3NiAl4", "space_group": "P4/mmm", "property": "magnetic moments under pressure", "method": {"name": "r²SCAN, from cells of slightly less and more volume with the shape and atoms relaxed, at 0 K", "program": "dft", "known_error": "In our tests of r²SCAN on three strongly magnetic metals, the net moment's fall with pressure was within 12% of the measured one in two of them, but three times too small in YFe₂, and in 29 crystals whose d ln m/d ln V was 1 or more, another meta-GGA found no magnetic order in half, and typically differed by a factor of two in the rest."}, "notes": ["The remaining notes are on the crystal's structure and ground state.", "r²SCAN puts the magnetic metals Cr, Fe and Co too low in energy beside many of their compounds, so one that has been made can seem unstable, most of all where that element is among its competing phases.", "r²SCAN can give a metal moments that are too large, or that the real one lacks, and can choose the wrong order."], "caution": "The crystal's structure or ground state is in some doubt; see the notes after the results.", "values": {"log_moment_slope_with_log_volume": 0.96, "hydrostatic_bulk_modulus_GPa": 142}, "structure": {"cell": {"a": 2.669, "c": 14.122}, "sites": [["Fe", "1a", 0, 0, 0], ["Fe", "2g", 0, 0, 0.2581], ["Ni", "1b", 0, 0, 0.5], ["Al", "2h", 0.5, 0.5, 0.1291], ["Al", "2h", 0.5, 0.5, 0.387]], "relaxed_in": "r²SCAN", "starting_structure": "a calculated one from the Alexandria database"}, "ground_state": {"method": "r²SCAN", "program": "dft", "energy_above_hull_meV_per_atom": 28, "magnetic_order": "ferrimagnetic"}, "notes_on_the_results": {"notes": ["With 2% less and more volume (steps of 0.02 in ln V), and the shape and atoms relaxed, in the same magnetic order, the pressure changes by +2.97 and −2.73 GPa, which is a bulk modulus of 142 GPa. Each 1% of volume changes a by 0.31% and c by 0.37%.", "The integral of the spin density's size, which is 1.05 μB per atom, changes by −1.95% when squeezed and by +1.89% when stretched, so d ln m/d ln V is 0.96. The net moment changes by −0.037 and +0.036 μB per formula unit.", "The remaining notes are on the crystal's structure and ground state.", "The crystal's relaxation moved far from the starting structure.", "Against the structure on which the magnetic orders were first compared, the lowest one's relaxation strains the crystal by up to 8.6%."]}, "run_times": {"this_property": ["r²SCAN relaxation in a fixed cell, 7 runs (8 atoms, 900 k-points, spin-polarised): from 11 s (3 steps) to 25 s (4 steps) on 16 vCPUs (AMD EPYC), summing to 1.8 min."]}}